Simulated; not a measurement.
{"material": "amorphous SiO₂/largely crystalline HfO₂ with an oxide layer of 75% Mg and 25% Ga", "family": "dipole layers between amorphous silica and largely crystalline hafnia", "design": {"dopant": "Ga", "codopant": "Mg", "share": 75}, "added_cations_1e14_per_cm2": {"Ga": 1.81, "Mg": 5.44}, "method": "Learned potentials made this structure. NEP89 quenched the two films, and PET-MAD relaxed them, and then, with every mass set to 25 u, melted the middle of the stack at 5000 K, held it at 3200 K for 4.5 ps, cooled it to 1400 K in 9 ps and then to 100 K, and relaxed it. r²SCAN at 500 eV (PAW, Γ point, dipole correction) then relaxed it for up to 12 steps, towards 0.12 eV/Å. Atoms tagged 0 stayed where the potentials put them, and those tagged 2 moved as one body. The undoped stacks' and crystalline oxides' values were calculated beforehand in the DFT code, with the same PAW files. A threshold shift is the vacuum step of a blank, which is the same stack with a layer of HfO₂, less this stack's.", "check_against_measurements": "This method missed its check: for six elements, differences between mean shifts were 0.32 V off, where 0.25 was allowed and predicting no change gives 0.44. That supports a large change's direction, and not its size. The other quantities are unchecked. No measured shift was compared for Ga.", "limits": "There is no silicon channel, gate metal or fixed charge, and the layer was put at the interface by hand. The potentials have no explicit long-range electrostatics. PET-MAD's energies favour large dipoles more than r²SCAN's do, so it probably exaggerates differences between layers. The slab's free faces can set its gap. The melt's height is fixed by an assumed volume for each oxide, which the added thickness mostly repeats.", "note": "This is one small glass. Its step scatters from glass to glass by 0.6 to 1.2 V, depending on the layer, so only the mean of many is a prediction. A state's shares are as the DFT code divides it among the atoms, and another division would give other shares.", "zero_of_the_shifts": "The blank only adds HfO₂ to HfO₂, which should shift nothing, yet its vacuum step lies 0.26 ± 0.05 V from that of the stack with no layer, for an unknown cause. So the zero of these shifts is unsure by about that much, and those from the blank were mostly more negative than the measured ones. This layer's mean shift is negative from the blank and positive from the stack with no layer, so the calculation doesn't show which way it moves a threshold.", "threshold_shift_of_all_cells_V": {"mean": -0.257, "standard_error": 0.077, "cells": 128, "mean_from_the_stack_with_no_layer": 0.007}, "r2SCAN": {"vacuum_step_hafnia_less_silica_eV": -0.419, "slab_gap_eV": 2.843, "highest_filled_state_shares": {"Si": 0.0, "O": 0.92, "Hf": 0.08, "Mg": 0.0, "Ga": 0.0}, "lowest_empty_state_shares": {"Si": 0.32, "O": 0.54, "Hf": 0.08, "Mg": 0.04, "Ga": 0.02}, "threshold_shift_V": -1.121, "largest_force_left_eV_per_angstrom": 0.118, "dopants": {"Ga": {"effective_coordination_number": 4.37, "oxygen_bond_angstrom": 1.902, "share_of_its_oxygens_on_Si": 0.44, "share_of_its_oxygens_on_Hf": 0.78}, "Mg": {"effective_coordination_number": 4.26, "oxygen_bond_angstrom": 2.017, "share_of_its_oxygens_on_Si": 0.52, "share_of_its_oxygens_on_Hf": 0.62}}, "Si_O_Si_bridges": 39, "oxygens_on_one_Si": 17, "O_O_bonds": 0}, "structure_from_the_learned_potentials": {"cell_angstrom": [10.5, 10.5, 29.0], "elements": "Si O Si O O O O Si Si Si O Si Si O O O O O Si O O O Si Si O O Si O O Si Si O Si O O O O O Si O O Si O O O O O Si Si O O O O Si Si O O O O O O Si Si O O O O Si O Si O O O Hf Hf O Hf Hf O Hf Hf O O O O O O O O O Hf Hf Hf O O O O O O O Hf Hf Hf Hf O O O O Hf O O O Hf O O Hf O O O O O Hf O O O O O Hf O O O O Hf O Hf Hf Hf Hf O O O O O Hf O Mg O O Mg Mg Mg O Mg O O Ga O O O Ga Mg", "tags": "11111001000011011001110101010110000100111000010100101100000111001011101122211121121121111122211112121112121211111212221211212212111211111211122111111111111111111", "positions_angstrom": [[2.015, 8.05, 11.72], [2.371, 7.614, 14.834], [2.018, 3.965, 11.074], [2.945, 2.829, 11.747], [6.676, 2.949, 10.889], [4.228, 0.771, 6.35], [3.615, 0.023, 8.704], [9.485, 6.547, 10.112], [8.544, 1.323, 6.466], [1.654, 8.799, 6.97], [7.317, 7.693, 6.447], [6.32, 3.353, 6.502], [6.072, 6.104, 9.881], [5.454, 4.653, 9.523], [10.498, 6.438, 8.891], [2.269, 7.527, 10.206], [8.27, 7.149, 13.886], [3.289, 8.769, 6.801], [4.272, 9.977, 7.32], [10.398, 8.55, 14.735], [9.011, 9.514, 12.738], [2.86, 2.786, 14.443], [1.027, 1.058, 6.181], [5.756, 3.055, 9.55], [3.034, 5.487, 8.367], [4.408, 2.209, 9.79], [7.544, 6.204, 7.09], [1.226, 6.861, 12.553], [8.376, 9.32, 8.33], [3.51, 1.526, 10.959], [5.472, 6.458, 16.048], [3.107, 3.1, 7.476], [0.102, 6.146, 7.311], [7.594, 2.522, 5.917], [7.888, 10.376, 6.05], [9.363, 7.995, 10.696], [9.104, 5.886, 6.783], [1.35, 9.315, 8.512], [1.538, 3.619, 13.956], [9.796, 0.057, 10.273], [9.341, 5.277, 10.953], [2.081, 4.222, 8.011], [1.308, 1.248, 7.787], [0.946, 4.78, 7.004], [2.177, 1.953, 5.403], [0.92, 3.952, 12.396], [8.712, 1.345, 8.11], [8.92, 8.616, 14.135], [7.343, 9.203, 7.05], [6.665, 4.953, 6.509], [7.212, 0.236, 10.108], [1.139, 9.95, 5.923], [6.886, 5.706, 16.168], [3.262, 6.308, 9.765], [8.544, 0.18, 9.234], [5.803, 9.532, 7.442], [6.145, 2.661, 7.98], [0.892, 7.412, 6.662], [7.179, 6.339, 8.668], [5.559, 2.942, 14.672], [1.481, 3.764, 9.532], [9.896, 9.389, 11.381], [2.012, 0.276, 8.898], [4.918, 3.121, 5.665], [2.963, 5.276, 11.004], [10.025, 1.533, 5.821], [2.083, 0.918, 10.363], [1.476, 6.475, 14.129], [4.72, 7.022, 9.697], [3.613, 2.255, 6.176], [6.778, 6.477, 11.233], [3.366, 8.481, 12.453], [2.094, 9.612, 21.748], [9.1, 7.94, 22.878], [0.361, 5.504, 21.27], [5.899, 3.559, 17.62], [8.953, 2.416, 20.541], [1.254, 8.857, 16.15], [9.109, 4.514, 21.776], [3.848, 4.395, 18.05], [5.835, 7.797, 19.143], [7.35, 6.696, 23.006], [8.279, 4.183, 13.606], [7.26, 1.302, 20.553], [5.598, 1.548, 22.453], [3.799, 1.833, 17.244], [8.871, 3.911, 16.363], [7.641, 1.446, 16.195], [4.223, 1.034, 20.288], [1.645, 7.374, 17.344], [3.841, 0.213, 22.285], [7.342, 0.212, 22.297], [5.597, 7.949, 22.872], [4.063, 8.803, 19.339], [5.291, 7.424, 17.317], [7.518, 1.586, 13.464], [2.609, 10.108, 15.279], [3.852, 9.135, 23.588], [0.958, 9.267, 11.722], [9.1, 1.544, 22.468], [0.261, 0.198, 18.692], [4.106, 9.082, 14.195], [4.02, 0.207, 18.55], [3.861, 5.507, 21.268], [4.122, 3.684, 19.879], [2.099, 1.548, 22.45], [7.25, 6.166, 19.284], [2.089, 7.042, 21.072], [7.729, 4.585, 17.945], [4.32, 5.26, 16.105], [0.44, 6.192, 19.41], [2.388, 5.077, 14.146], [5.688, 1.87, 16.334], [5.611, 4.521, 21.765], [0.185, 1.219, 20.404], [0.34, 0.21, 22.296], [5.591, 7.041, 21.066], [3.85, 6.694, 23.009], [5.376, 4.976, 13.186], [0.346, 9.13, 23.597], [2.141, 9.93, 18.042], [7.944, 10.259, 17.308], [7.34, 9.133, 23.597], [0.768, 1.574, 17.189], [2.11, 4.518, 21.767], [0.351, 6.69, 23.015], [7.287, 3.717, 19.993], [7.365, 5.505, 21.268], [9.882, 9.37, 17.262], [2.002, 4.168, 17.455], [9.585, 3.637, 18.881], [5.599, 9.613, 21.736], [6.664, 3.378, 12.843], [5.208, 7.405, 14.742], [0.195, 3.466, 17.209], [9.368, 7.456, 18.969], [5.614, 2.64, 20.773], [2.096, 7.944, 22.877], [3.727, 6.11, 19.187], [8.872, 0.929, 18.585], [7.964, 9.508, 15.155], [9.103, 7.037, 21.07], [9.094, 9.608, 21.751], [2.146, 7.814, 19.171], [5.881, 0.161, 17.774], [6.369, 6.935, 13.065], [0.073, 5.815, 14.575], [9.071, 6.242, 17.443], [9.701, 5.235, 12.815], [5.868, 10.091, 11.226], [8.724, 2.619, 14.823], [5.228, 0.167, 15.047], [2.376, 1.482, 15.89], [6.008, 9.174, 12.979], [0.354, 8.816, 19.572], [6.79, 0.022, 14.028], [0.352, 3.032, 14.888], [7.584, 8.726, 18.748], [4.364, 0.574, 11.878], [4.22, 4.272, 14.441], [8.746, 5.824, 15.442]]}, "structure_after_r2SCAN": {"cell_angstrom": [10.5, 10.5, 29.0], "elements": "Si O Si O O O O Si Si Si O Si Si O O O O O Si O O O Si Si O O Si O O Si Si O Si O O O O O Si O O Si O O O O O Si Si O O O O Si Si O O O O O O Si Si O O O O Si O Si O O O Hf Hf O Hf Hf O Hf Hf O O O O O O O O O Hf Hf Hf O O O O O O O Hf Hf Hf Hf O O O O Hf O O O Hf O O Hf O O O O O Hf O O O O O Hf O O O O Hf O Hf Hf Hf Hf O O O O O Hf O Mg O O Mg Mg Mg O Mg O O Ga O O O Ga Mg", "tags": "11111001000011011001110101010110000100111000010100101100000111001011101122211121121121111122211112121112121211111212221211212212111211111211122111111111111111111", "positions_angstrom": [[2.106, 8.027, 11.654], [2.618, 7.536, 14.717], [2.101, 3.938, 11.043], [3.044, 2.811, 11.719], [6.841, 2.925, 10.817], [4.228, 0.771, 6.35], [3.615, 0.023, 8.704], [9.483, 6.525, 10.118], [8.544, 1.323, 6.466], [1.654, 8.799, 6.97], [7.317, 7.693, 6.447], [6.32, 3.353, 6.502], [6.115, 6.068, 9.888], [5.481, 4.618, 9.566], [10.498, 6.438, 8.891], [2.308, 7.501, 10.134], [8.536, 7.044, 13.767], [3.289, 8.769, 6.801], [4.272, 9.977, 7.32], [10.633, 8.476, 14.621], [9.151, 9.494, 12.717], [3.082, 2.739, 14.361], [1.027, 1.058, 6.181], [5.827, 3.026, 9.562], [3.034, 5.487, 8.367], [4.515, 2.136, 9.826], [7.544, 6.204, 7.09], [1.338, 6.831, 12.495], [8.376, 9.32, 8.33], [3.566, 1.473, 10.962], [5.712, 6.372, 15.924], [3.107, 3.1, 7.476], [0.102, 6.146, 7.311], [7.594, 2.522, 5.917], [7.888, 10.376, 6.05], [9.415, 7.988, 10.677], [9.104, 5.886, 6.783], [1.35, 9.315, 8.512], [1.753, 3.564, 13.868], [9.822, 0.055, 10.243], [9.425, 5.24, 10.949], [2.081, 4.222, 8.011], [1.308, 1.248, 7.787], [0.946, 4.78, 7.004], [2.177, 1.953, 5.403], [1.03, 3.92, 12.353], [8.712, 1.345, 8.11], [9.142, 8.52, 14.065], [7.343, 9.203, 7.05], [6.665, 4.953, 6.509], [7.217, 0.224, 10.106], [1.139, 9.95, 5.923], [7.119, 5.602, 16.031], [3.315, 6.288, 9.75], [8.544, 0.18, 9.234], [5.803, 9.532, 7.442], [6.145, 2.661, 7.98], [0.892, 7.412, 6.662], [7.179, 6.339, 8.668], [5.785, 2.846, 14.551], [1.519, 3.742, 9.524], [9.985, 9.375, 11.328], [2.012, 0.276, 8.898], [4.918, 3.121, 5.665], [3.044, 5.249, 10.98], [10.025, 1.533, 5.821], [2.113, 0.93, 10.358], [1.702, 6.399, 14.041], [4.774, 6.998, 9.715], [3.613, 2.255, 6.176], [6.92, 6.458, 11.175], [3.502, 8.417, 12.323], [2.374, 9.459, 21.586], [9.38, 7.787, 22.716], [0.641, 5.351, 21.108], [6.164, 3.436, 17.469], [9.232, 2.243, 20.363], [1.514, 8.778, 16.029], [9.39, 4.361, 21.613], [4.12, 4.238, 17.901], [6.138, 7.694, 19.018], [7.631, 6.542, 22.844], [8.519, 4.124, 13.566], [7.524, 1.141, 20.396], [5.878, 1.395, 22.29], [4.079, 1.719, 17.109], [9.121, 3.788, 16.26], [7.919, 1.326, 16.08], [4.501, 0.895, 20.123], [1.877, 7.275, 17.196], [4.121, 0.06, 22.123], [7.622, 0.059, 22.135], [5.878, 7.796, 22.71], [4.345, 8.677, 19.191], [5.578, 7.335, 17.198], [7.755, 1.505, 13.36], [2.85, 10.045, 15.129], [4.133, 8.982, 23.426], [1.052, 9.248, 11.646], [9.381, 1.391, 22.306], [0.545, 0.07, 18.55], [4.318, 9.025, 14.044], [4.294, 0.075, 18.392], [4.141, 5.354, 21.106], [4.4, 3.538, 19.729], [2.38, 1.395, 22.288], [7.493, 6.03, 19.135], [2.369, 6.888, 20.909], [7.978, 4.458, 17.816], [4.555, 5.182, 15.987], [0.725, 6.056, 19.248], [2.629, 5.017, 13.98], [5.963, 1.745, 16.191], [5.891, 4.368, 21.603], [0.486, 1.078, 20.256], [0.62, 0.057, 22.133], [5.871, 6.888, 20.904], [4.13, 6.54, 22.847], [5.619, 4.899, 13.09], [0.626, 8.977, 23.435], [2.421, 9.812, 17.865], [8.209, 10.148, 17.206], [7.62, 8.98, 23.435], [1.036, 1.47, 17.074], [2.39, 4.365, 21.605], [0.631, 6.536, 22.853], [7.564, 3.56, 19.828], [7.646, 5.352, 21.106], [10.142, 9.256, 17.136], [2.283, 4.024, 17.295], [9.882, 3.519, 18.766], [5.88, 9.46, 21.574], [6.921, 3.313, 12.784], [5.43, 7.334, 14.629], [0.46, 3.36, 17.088], [9.686, 7.336, 18.821], [5.891, 2.495, 20.624], [2.377, 7.791, 22.715], [3.984, 5.957, 19.024], [9.156, 0.825, 18.475], [8.153, 9.37, 15.079], [9.384, 6.884, 20.908], [9.374, 9.455, 21.589], [2.454, 7.663, 19.014], [6.152, 0.022, 17.638], [6.596, 6.868, 13.01], [0.336, 5.71, 14.547], [9.316, 6.128, 17.311], [9.897, 5.242, 12.778], [5.847, 9.988, 11.132], [8.995, 2.509, 14.716], [5.482, 0.076, 14.917], [2.63, 1.407, 15.772], [6.18, 9.095, 12.849], [0.665, 8.691, 19.43], [7.045, -0.085, 13.884], [0.593, 2.922, 14.795], [7.889, 8.621, 18.661], [4.37, 0.472, 11.881], [4.455, 4.194, 14.336], [8.978, 5.694, 15.344]]}, "run_times": ["melt and quench of 2 cells with the learned potential PET-MAD, 64 runs (161 atoms): 2,047 to 5,762 s each on 4 vCPUs (AMD EPYC, Intel Xeon).", "r²SCAN relaxation, 128 runs (161 atoms): 95 to 1,109 s each on 16 vCPUs (AMD EPYC, Intel Xeon).", "HSE06 single point, 4 runs (161 atoms): 437 to 727 s each on 16 vCPUs (AMD EPYC, Intel Xeon)."]}